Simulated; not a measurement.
{"formula": "CsCaVO4", "space_group": "P2_1/m", "property": "band gap", "method": {"name": "HSE06, without phonons or spin–orbit coupling, but for the values that name the coupling", "program": "dft"}, "notes": ["HSE06's band edges were sought on its k-mesh, at points where the ground state's bands lie at or near their edges, and where its own levels pointed to a narrower gap. So a place that symmetry doesn't fix is usually taken from those bands, and is only rough.", "Coordinates of k are in the reciprocal axes of the conventional cell."], "structure": {"cell": {"a": 5.83, "b": 5.948, "c": 7.917, "beta": 107.26}, "sites": [["Cs", "2e", 0.2134, 0.25, 0.4347], ["Ca", "2e", 0.2913, 0.25, 0.957], ["V", "2e", 0.7486, 0.25, 0.8501], ["O", "2e", 0.9235, 0.25, 0.7106], ["O", "2e", 0.9442, 0.25, 0.0554], ["O", "4f", 0.4425, 0.5232, 0.1728]], "relaxed_in": "r²SCAN", "starting_structure": "a calculated one from the Alexandria database"}, "values": {"band_gap_eV": 5.64, "gap_type": "indirect", "valence_top_at": "near k = (0.32, 0, 0.1)", "conduction_bottom_at": "Γ", "least_direct_gap_eV": 5.68, "least_direct_gap_at": "near k = (0.15, 0, 0.08)", "band_gap_with_spin_orbit_eV": 5.64}, "ground_state": {"method": "r²SCAN", "program": "dft", "energy_above_hull_meV_per_atom": 0, "band_gap_eV": 4.41, "magnetic_order": "none"}, "notes_on_the_results": {"notes": ["Spin–orbit coupling doesn't change the gap in r²SCAN on this structure, and so is taken not to change HSE06's."], "on_the_method": {"known_error": "In our tests on 35 oxides of early transition metals to which it gave over 4 eV, HSE06's gap was always wider than the measured one, mostly an edge of absorption, by 1.0 eV on average."}}, "run_times": {"this_property": ["HSE06 single point with band energies (14 atoms, 24 k-points, bands at 8 k-points): 16 s on 16 vCPUs (AMD EPYC).", "r²SCAN+SOC single point with band energies (14 atoms, 36 k-points, with a search for the band edges over many further k-points): 19 s on 16 vCPUs (AMD EPYC).", "Together these used 9.3 vCPU-minutes.", "Of these, the runs added for a study of the band edges with spin–orbit coupling (methods run: r²SCAN+SOC) used 5.1 vCPU-minutes.", "A calculation may also rest on runs that weren't added for it."]}}